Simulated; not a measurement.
{"formula": "RbKPuF6", "space_group": "P-31c", "property": "band gap", "method": {"name": "HSE06, without phonons or spin–orbit coupling", "program": "dft", "known_error": "We have no test on such magnets, and in our tests on four magnetic dioxides of actinides HSE06 missed the measured gap by 0.3 eV on average."}, "notes": ["Spin–orbit coupling, which is left out, splits a partly filled f shell, and may change this gap markedly.", "The remaining notes are on the crystal's structure and ground state.", "A partly filled 5f shell has several states in r²SCAN, and a calculation can end in one that is up to 0.1 eV per atom above the lowest, with another gap and another ranking of the magnetic orders.", "r²SCAN puts the filled 5f levels of plutonium too high and the empty ones too low, so the real gap may be much wider than r²SCAN's, as it was by 1.5 to 2 eV in our tests of three dioxides.", "r²SCAN can choose the wrong magnetic order, or give one to a crystal that really has none."], "caution": "The crystal's structure or ground state is in some doubt; see the notes after the results.", "structure": {"cell": {"a": 6.643, "c": 10.243}, "sites": [["Rb", "2b", 0, 0, 0], ["K", "2c", "1/3", "2/3", 0.25], ["Pu", "2d", "2/3", "1/3", 0.25], ["F", "12i", 0.0543, 0.393, 0.6386]], "relaxed_in": "r²SCAN", "starting_structure": "a calculated one from the Alexandria database"}, "values": {"band_gap_eV": 4.0, "gap_type": "direct", "valence_top_at": "M", "conduction_bottom_at": "M", "least_direct_gap_eV": 4.0, "band_gap_with_spin_orbit_eV": null}, "ground_state": {"method": "r²SCAN", "program": "dft", "energy_above_hull_meV_per_atom": 80, "band_gap_eV": 1.49, "band_gap_with_spin_orbit_eV": 1.28, "magnetic_order": "ferromagnetic", "kind_of_order_is_decided_in_this_method": false}, "notes_on_the_results": {"notes": ["Both edges belong to the majority spin.", "The valence bands are as high at Γ, to within 0.01 eV.", "HSE06 with spin–orbit coupling isn't set up here for magnets. The change that the coupling makes in r²SCAN would leave a gap of 3.78 eV, but what it does to this partly filled shell there needn't hold in HSE06.", "The remaining notes are on the crystal's structure and ground state.", "The ground state's moments on plutonium are the spins alone, without the orbital moments that spin–orbit coupling brings. The real moments on plutonium, and their order, may be quite different, or they may vanish.", "The magnetic order is undecided, since the lowest states are too close to rank with confidence.", "A distortion to a lower symmetry strains the crystal by up to 1.2% and shifts atoms by up to 0.04 Å, which is averaged out in the structure that is given."]}, "run_times": {"this_property": ["HSE06 single point with band energies, 2 runs (18 atoms, 18 k-points, bands at 4 k-points, spin-polarised): 3.5 to 8.3 min each on 16 vCPUs.", "PBEsol+U single point, 2 runs (18 atoms, 12 k-points, spin-polarised): 34 to 37 s each on 4 vCPUs (Intel Xeon).", "PBEsol+U search for the lowest filling of the orbitals (18 atoms, 12 k-points, spin-polarised, light settings): 2.4 min on 4 vCPUs (Intel Xeon).", "Together these used 3.4 vCPU-hours."]}}